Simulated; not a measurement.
{"material": "amorphous SiO₂/largely crystalline HfO₂ with an oxide layer of 50% Be and 50% Sn", "family": "dipole layers between amorphous silica and largely crystalline hafnia", "design": {"dopant": "Sn", "codopant": "Be", "share": 50}, "added_cations_1e14_per_cm2": {"Be": 3.63, "Sn": 3.63}, "method": "Learned potentials made this structure. NEP89 quenched the two films, and PET-MAD relaxed them, and then, with every mass set to 25 u, melted the middle of the stack at 5000 K, held it at 3200 K for 4.5 ps, cooled it to 1400 K in 9 ps and then to 100 K, and relaxed it. r²SCAN at 500 eV (PAW, Γ point, dipole correction) then relaxed it for up to 12 steps, towards 0.12 eV/Å. Atoms tagged 0 stayed where the potentials put them, and those tagged 2 moved as one body. The undoped stacks' and crystalline oxides' values were calculated beforehand in the DFT code, with the same PAW files. A threshold shift is the vacuum step of a blank, which is the same stack with a layer of HfO₂, less this stack's.", "check_against_measurements": "This method missed its check: for six elements, differences between mean shifts were 0.32 V off, where 0.25 was allowed and predicting no change gives 0.44. That supports a large change's direction, and not its size. The other quantities are unchecked. No measured shift was compared for Be. No measured shift was compared for Sn.", "limits": "There is no silicon channel, gate metal or fixed charge, and the layer was put at the interface by hand. The potentials have no explicit long-range electrostatics. PET-MAD's energies favour large dipoles more than r²SCAN's do, so it probably exaggerates differences between layers. The slab's free faces can set its gap. The melt's height is fixed by an assumed volume for each oxide, which the added thickness mostly repeats.", "note": "This is one small glass. Its step scatters from glass to glass by 0.6 to 1.2 V, depending on the layer, so only the mean of many is a prediction. A state's shares are as the DFT code divides it among the atoms, and another division would give other shares.", "zero_of_the_shifts": "The blank only adds HfO₂ to HfO₂, which should shift nothing, yet its vacuum step lies 0.26 ± 0.05 V from that of the stack with no layer, for an unknown cause. So the zero of these shifts is unsure by about that much, and those from the blank were mostly more negative than the measured ones.", "threshold_shift_of_all_cells_V": {"mean": -0.002, "standard_error": 0.074, "cells": 120, "mean_from_the_stack_with_no_layer": 0.257}, "r2SCAN": {"vacuum_step_hafnia_less_silica_eV": -1.262, "slab_gap_eV": 3.519, "highest_filled_state_shares": {"O": 0.94, "Si": 0.0, "Hf": 0.03, "Be": 0.01, "Sn": 0.01}, "lowest_empty_state_shares": {"O": 0.59, "Si": 0.04, "Hf": 0.06, "Be": 0.02, "Sn": 0.29}, "threshold_shift_V": -0.287, "largest_force_left_eV_per_angstrom": 0.079, "dopants": {"Be": {"effective_coordination_number": 3.1, "oxygen_bond_angstrom": 1.583, "share_of_its_oxygens_on_Si": 0.31, "share_of_its_oxygens_on_Hf": 0.54}, "Sn": {"effective_coordination_number": 5.16, "oxygen_bond_angstrom": 2.043, "share_of_its_oxygens_on_Si": 0.16, "share_of_its_oxygens_on_Hf": 0.74}}, "Si_O_Si_bridges": 45, "oxygens_on_one_Si": 6, "O_O_bonds": 0}, "structure_from_the_learned_potentials": {"cell_angstrom": [10.5, 10.5, 29.0], "elements": "O O Si O O O O O O O Si O O O Si Si O O Si Si O O Si Si O O Si O Si Si O Si Si Si Si Si O Si Si O Si O Si O O O O O Si O O O O O O Si O O O O O O O Si O O Si O O O O O Hf O O Hf O O O O O Hf Hf Hf O Hf O O O O Hf O O O Hf O O Hf Hf O O O O O O O Hf O O O Hf Hf Hf O O O O O O O O Hf O O O Hf Hf Hf O Hf O Hf O O Hf O O O O Hf Hf Hf O O O O Be O O O Be Sn O O O Sn Be O Be O Sn Sn O O", "tags": "01011101001011010000100101111100011100000000010100001111011111011111100021121221221111222221221111221121121221112112212122112112122221121122122111111111111111111111", "positions_angstrom": [[8.918, 8.432, 8.65], [3.433, 0.134, 12.483], [9.775, 1.052, 7.416], [7.539, 9.891, 10.133], [9.397, 9.171, 11.6], [5.63, 0.381, 11.369], [4.837, 8.443, 8.248], [8.897, 6.369, 13.241], [6.283, 1.078, 8.864], [0.777, 1.049, 6.829], [7.571, 6.979, 12.392], [5.702, 6.305, 5.819], [0.94, 0.544, 11.541], [4.828, 6.553, 10.179], [7.134, 6.383, 6.692], [1.858, 0.074, 12.797], [3.78, 4.45, 5.564], [2.109, 9.531, 5.704], [1.842, 8.138, 6.545], [5.511, 2.351, 8.218], [7.453, 8.415, 13.217], [2.535, 3.349, 7.518], [4.111, 5.93, 6.215], [8.756, 3.297, 10.646], [6.579, 3.515, 7.995], [9.709, 8.894, 14.304], [0.503, 1.44, 10.238], [6.449, 5.852, 14.884], [0.812, 8.412, 14.528], [8.549, 8.67, 10.238], [4.159, 5.885, 7.839], [8.142, 3.76, 7.717], [2.794, 3.078, 9.087], [9.815, 4.974, 12.84], [2.326, 4.649, 11.857], [8.738, 9.501, 13.101], [8.94, 2.442, 7.117], [2.239, 0.499, 6.402], [9.228, 8.556, 7.059], [8.087, 7.658, 6.29], [5.133, 6.892, 8.682], [8.111, 5.044, 6.692], [3.501, 2.99, 6.254], [4.367, 2.756, 9.287], [4.866, 2.257, 6.744], [10.244, 2.699, 10.873], [2.849, 6.98, 5.896], [3.391, 5.888, 12.185], [3.508, 9.333, 8.577], [3.264, 0.193, 7.683], [6.653, 6.576, 8.234], [2.259, 8.384, 8.114], [6.126, 6.255, 12.38], [0.785, 5.204, 12.152], [2.689, 3.407, 12.839], [4.395, 9.854, 11.481], [0.204, 7.961, 6.602], [2.448, 4.213, 10.256], [7.658, 2.099, 10.804], [4.646, 8.35, 12.017], [4.89, 8.982, 14.95], [8.359, 0.479, 13.469], [8.663, 4.085, 9.228], [6.817, 0.788, 10.355], [3.54, 9.733, 10.109], [8.682, 4.418, 11.796], [4.7, 6.743, 11.759], [1.87, 1.814, 9.492], [10.366, 4.897, 17.677], [9.102, 10.183, 6.807], [2.8, 1.732, 5.471], [9.939, 0.973, 9.036], [10.272, 8.03, 23.102], [1.465, 2.558, 19.817], [6.913, 2.585, 14.35], [6.771, 2.782, 23.105], [1.519, 5.202, 19.824], [1.524, 4.076, 23.476], [3.271, 1.307, 21.715], [5.087, 7.988, 19.873], [10.27, 9.282, 21.519], [3.271, 2.781, 23.102], [5.014, 1.436, 17.935], [10.027, 9.004, 19.402], [9.917, 4.07, 14.139], [6.74, 3.982, 19.285], [8.522, 1.637, 23.529], [3.271, 6.558, 21.717], [6.772, 6.557, 21.716], [8.52, 9.326, 23.477], [8.522, 5.445, 22.004], [6.234, 2.998, 17.388], [10.272, 6.56, 21.713], [1.52, 1.635, 23.527], [1.506, 1.149, 18.358], [4.207, 1.333, 15.742], [8.388, 2.683, 19.211], [10.278, 3.82, 19.389], [3.272, 8.031, 23.104], [5.021, 1.635, 23.528], [2.819, 7.377, 18.772], [0.178, 7.294, 18.637], [10.271, 1.308, 21.716], [8.869, 1.767, 15.935], [5.99, 8.255, 17.593], [5.022, 6.885, 23.529], [6.149, 7.6, 15.682], [6.77, 9.281, 21.52], [10.27, 4.032, 21.522], [4.488, 6.594, 16.411], [6.695, 9.222, 19.264], [10.076, 3.523, 16.035], [6.773, 8.03, 23.104], [10.454, 2.357, 17.854], [1.532, 3.202, 15.827], [5.017, 4.076, 23.477], [8.518, 4.077, 23.479], [3.14, 2.258, 18.011], [6.772, 1.308, 21.717], [10.26, 10.354, 17.927], [8.524, 6.885, 23.529], [5.021, 0.195, 22.004], [8.3, 7.974, 19.027], [1.56, 10.178, 19.824], [3.271, 4.031, 21.519], [3.262, 3.747, 19.432], [8.643, 1.165, 17.885], [1.52, 0.196, 22.001], [4.944, 5.166, 19.937], [5.021, 5.446, 22.004], [5.021, 9.325, 23.477], [8.52, 0.196, 22.004], [6.771, 4.03, 21.521], [4.98, 0.045, 19.714], [3.418, 9.149, 19.446], [1.519, 9.326, 23.475], [1.96, 0.885, 14.238], [8.63, 5.153, 19.788], [3.272, 9.28, 21.519], [10.272, 2.781, 23.105], [8.74, 6.238, 17.784], [1.52, 5.446, 22.004], [1.52, 6.885, 23.529], [5.095, 2.685, 19.562], [7.936, 7.272, 10.825], [8.361, 7.326, 16.087], [3.911, 5.158, 16.365], [3.242, 10.255, 17.684], [0.396, 6.898, 14.846], [8.308, 4.538, 16.495], [8.016, 1.575, 14.518], [4.796, 6.568, 18.424], [6.796, 0.294, 17.814], [3.522, 4.905, 17.841], [6.686, 5.686, 18.136], [3.373, 10.018, 15.572], [9.334, 7.21, 14.821], [8.469, 10.418, 19.834], [1.499, 6.524, 18.911], [1.501, 9.02, 13.166], [6.529, 4.013, 15.567], [3.025, 2.716, 14.694], [1.68, 9.026, 15.751], [4.369, 4.081, 15.361]]}, "structure_after_r2SCAN": {"cell_angstrom": [10.5, 10.5, 29.0], "elements": "O O Si O O O O O O O Si O O O Si Si O O Si Si O O Si Si O O Si O Si Si O Si Si Si Si Si O Si Si O Si O Si O O O O O Si O O O O O O Si O O O O O O O Si O O Si O O O O O Hf O O Hf O O O O O Hf Hf Hf O Hf O O O O Hf O O O Hf O O Hf Hf O O O O O O O Hf O O O Hf Hf Hf O O O O O O O O Hf O O O Hf Hf Hf O Hf O Hf O O Hf O O O O Hf Hf Hf O O O O Be O O O Be Sn O O O Sn Be O Be O Sn Sn O O", "tags": "01011101001011010000100101111100011100000000010100001111011111011111100021121221221111222221221111221121121221112112212122112112122221121122122111111111111111111111", "positions_angstrom": [[8.918, 8.432, 8.65], [3.348, 0.076, 12.46], [9.775, 1.052, 7.416], [7.445, 9.854, 10.095], [9.305, 9.195, 11.566], [5.585, 0.37, 11.38], [4.837, 8.443, 8.248], [8.799, 6.391, 13.158], [6.283, 1.078, 8.864], [0.777, 1.049, 6.829], [7.477, 6.97, 12.3], [5.702, 6.305, 5.819], [0.864, 0.459, 11.435], [4.712, 6.551, 10.144], [7.134, 6.383, 6.692], [1.755, -0.02, 12.681], [3.78, 4.45, 5.564], [2.109, 9.531, 5.704], [1.842, 8.138, 6.545], [5.511, 2.351, 8.218], [7.321, 8.403, 13.129], [2.535, 3.349, 7.518], [4.111, 5.93, 6.215], [8.734, 3.277, 10.634], [6.579, 3.515, 7.995], [9.598, 8.969, 14.198], [0.488, 1.45, 10.21], [6.113, 5.947, 14.655], [0.682, 8.412, 14.42], [8.498, 8.673, 10.205], [4.159, 5.885, 7.839], [8.142, 3.76, 7.717], [2.794, 3.078, 9.087], [9.778, 5.058, 12.72], [2.208, 4.69, 11.78], [8.582, 9.535, 13.026], [8.94, 2.442, 7.117], [2.239, 0.499, 6.402], [9.228, 8.556, 7.059], [8.087, 7.658, 6.29], [5.133, 6.892, 8.682], [8.111, 5.044, 6.692], [3.501, 2.99, 6.254], [4.367, 2.756, 9.287], [4.866, 2.257, 6.744], [10.232, 2.701, 10.873], [2.849, 6.98, 5.896], [3.328, 5.852, 12.174], [3.508, 9.333, 8.577], [3.264, 0.193, 7.683], [6.653, 6.576, 8.234], [2.259, 8.384, 8.114], [6.081, 6.183, 12.222], [0.694, 5.356, 11.966], [2.369, 3.416, 12.776], [4.364, 9.822, 11.492], [0.204, 7.961, 6.602], [2.414, 4.242, 10.203], [7.651, 2.071, 10.796], [4.606, 8.307, 12.012], [4.756, 9.182, 14.674], [8.095, 0.491, 13.352], [8.663, 4.085, 9.228], [6.775, 0.772, 10.363], [3.525, 9.714, 10.111], [8.626, 4.414, 11.763], [4.625, 6.706, 11.722], [1.872, 1.823, 9.503], [10.051, 5.072, 17.39], [9.102, 10.183, 6.807], [2.8, 1.732, 5.471], [9.939, 0.973, 9.036], [9.896, 8.26, 22.778], [1.117, 2.815, 19.408], [6.651, 2.742, 14.007], [6.395, 3.012, 22.78], [1.146, 5.448, 19.518], [1.148, 4.305, 23.152], [2.896, 1.537, 21.391], [4.706, 8.208, 19.536], [9.894, 9.511, 21.194], [2.896, 3.01, 22.778], [4.676, 1.598, 17.694], [9.714, 9.252, 19.052], [10.028, 4.143, 13.991], [6.36, 4.192, 18.982], [8.146, 1.866, 23.205], [2.896, 6.788, 21.393], [6.397, 6.787, 21.392], [8.144, 9.555, 23.152], [8.146, 5.674, 21.68], [5.913, 3.154, 17.099], [9.897, 6.789, 21.389], [1.145, 1.864, 23.203], [1.136, 1.477, 17.852], [4.004, 1.462, 15.502], [7.955, 2.893, 19.004], [9.904, 4.035, 19.126], [2.896, 8.261, 22.78], [4.645, 1.864, 23.204], [2.442, 7.612, 18.459], [-0.189, 7.502, 18.304], [9.895, 1.538, 21.392], [8.48, 1.925, 15.692], [5.693, 8.418, 17.286], [4.646, 7.114, 23.204], [5.916, 7.73, 15.407], [6.395, 9.51, 21.196], [9.895, 4.262, 21.198], [4.151, 6.805, 16.076], [6.337, 9.387, 18.962], [9.687, 3.621, 15.854], [6.397, 8.26, 22.779], [9.934, 2.557, 17.683], [1.126, 2.684, 15.898], [4.642, 4.305, 23.153], [8.142, 4.307, 23.154], [2.868, 2.468, 17.752], [6.396, 1.538, 21.393], [9.865, 10.565, 17.557], [8.148, 7.114, 23.205], [4.646, 0.424, 21.68], [7.969, 8.19, 18.731], [1.186, 10.436, 19.434], [2.895, 4.261, 21.194], [2.908, 3.976, 19.114], [8.222, 1.346, 17.676], [1.144, 0.425, 21.677], [4.562, 5.411, 19.606], [4.645, 5.675, 21.68], [4.645, 9.555, 23.153], [8.144, 0.426, 21.679], [6.395, 4.26, 21.196], [4.613, 0.253, 19.44], [3.018, 9.389, 19.131], [1.144, 9.555, 23.15], [1.761, 0.827, 14.091], [8.27, 5.39, 19.479], [2.896, 9.509, 21.195], [9.896, 3.011, 22.78], [8.424, 6.439, 17.546], [1.145, 5.675, 21.68], [1.144, 7.114, 23.205], [4.755, 2.919, 19.291], [7.898, 7.264, 10.758], [8.088, 7.46, 15.821], [3.571, 5.374, 16.051], [3.006, 10.466, 17.37], [0.211, 6.922, 14.76], [7.992, 4.667, 16.174], [7.693, 1.675, 14.293], [4.423, 6.794, 18.09], [6.415, 0.44, 17.53], [3.114, 5.137, 17.51], [6.336, 5.878, 17.8], [3.2, 10.115, 15.332], [9.163, 7.273, 14.667], [8.124, 10.628, 19.513], [1.14, 6.735, 18.566], [1.395, 8.925, 13.029], [6.187, 4.104, 15.285], [2.666, 2.739, 14.625], [1.576, 9.022, 15.607], [3.96, 4.215, 15.119]]}, "run_times": ["melt and quench of 2 cells with the learned potential PET-MAD, 64 runs (164 atoms): 2,167 to 7,486 s each on 4 vCPUs (AMD EPYC, Intel Xeon).", "r²SCAN relaxation, 128 runs (164 atoms): 135 to 988 s each on 16 vCPUs (AMD EPYC, Intel Xeon).", "HSE06 single point, 4 runs (164 atoms): 730 to 1,393 s each on 16 vCPUs (AMD EPYC, Intel Xeon)."]}